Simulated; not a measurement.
{"formula": "ZrS2", "space_group": "P-3m1", "property": "the optical frequencies, with the atoms that move in each", "method": {"name": "lattice dynamics at Γ, starting from the crystal as relaxed in revPBE", "program": "our DFT code", "run_in": "revPBE", "as_run": ["Our DFT code calculated the vibrations at Γ by perturbation theory in revPBE, for the relaxed crystal."], "in_general": "The harmonic frequencies at the zone centre of the primitive cell are calculated in the ground state's own method and magnetic order, for a metal or an insulator. They leave out the longitudinal shift, anharmonicity and the rest of the zone, so they can't show that a crystal is stable. Against 15 or more crystals' measurements, r²SCAN's and HSE06's highest frequency was typically 2 or 3% off, more if soft. Our DFT code gives the force constants, or VASP the forces on displaced atoms, from which our own scripts take them. The scripts impose the crystal's symmetry and the acoustic sum rule, and find the modes."}, "notes": ["Our DFT code calculated the vibrations at Γ by perturbation theory in revPBE, for the relaxed crystal."], "caution": "Some of these results are doubtful; see the notes after them.", "structure": {"cell": {"a": 3.711, "c": 8.457}, "sites": [["Zr", "1a", 0, 0, 0], ["S", "2d", "1/3", "2/3", 0.1713]], "relaxed_in": "revPBE", "starting_structure": "a calculated one from the Materials Project"}, "values": {"lowest_optical_vibration_at_Γ_in_cm⁻¹": 137, "highest_vibration_at_Γ_without_the_longitudinal_shift_in_cm⁻¹": 321}, "notes_on_the_results": {"notes": ["Optical vibrations at Γ in cm⁻¹, each with the element that has the largest share of its kinetic energy: 137 (×2, 59% S), 238 (×2, 100% S), 300 (100% S), 321 (59% S). In a polar crystal these are the transverse frequencies.", "Each element's frequency in cm⁻¹, if one of its atoms moved in every primitive cell, all in step, with the other atoms held, as a root mean square over sites and directions: Zr 139 and S 218. That leaves out the forces between an atom and its own copies, the nearest 3.7 Å away, so an atom that moved alone could be far faster. The root mean square of all the frequencies at Γ, with the three acoustic ones as zero, is 196 cm⁻¹."], "on_the_method": {"caveats": ["Its layers, chains or molecules are all but unbound in this functional, so its volume probably depends on where the relaxation stopped."]}}, "run_times": {"this_calculation": ["Our DFT code, revPBE DFPT Γ-point phonons with their ground state (3 atoms, 243 k-points): 5 s on 4 vCPUs (AMD EPYC)."]}}